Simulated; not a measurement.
{"material": "amorphous Ge₄₈Te₅₂", "nominal_atomic_percent": {"Ge": 48.0, "Te": 52.0}, "how_its_cells_were_made": "A learned potential (a NEP) cooled 6 melts of about 100 atoms (starting temperature 1200 K) at 0.7 to 2.1 K/ps, under 0.3 GPa, and another, PET-MAD, annealed them. VASP, in r²SCAN+rVV10 without spin, then relaxed each glass's atoms and volume at 0 K. The melts were cooled under a load, which was chosen to bring six trial glasses near their measured densities. So fast a quench leaves more disorder than a real glass has, and the composition may really crystallise or unmix.", "cell": "Number 4 of 6. One cell's values scatter about the glass's.", "atoms_in_the_cell": {"Ge": 48, "Te": 52}, "structure": {"method": "A learned potential's quench, last relaxed in r²SCAN+rVV10 by our DFT code.", "cubic_cell_side_angstrom": 14.477, "positions_angstrom": {"Ge": [[9.26, 12.4, 6.95], [1.97, 3.68, 5.01], [12.56, 9.86, 13.2], [9.08, 1.52, 4.47], [0.55, 11.25, 3.64], [1.04, 10.95, 1.17], [7.97, 10.25, 8.53], [5.38, 7.29, 3.06], [3.34, 1.27, 1.76], [4.74, 11.33, 11.83], [6.71, 1.32, 5.46], [4.06, 4.93, 14.45], [11.63, 3.06, 6.57], [6.93, 0.22, 13.24], [8.09, 0.35, 9.34], [5.48, 7.59, 12.29], [9.77, 8.11, 5.28], [7.07, 3.73, 2.0], [7.61, 11.37, 1.01], [3.45, 5.53, 8.54], [2.69, 12.18, 4.71], [0.03, 0.63, 10.48], [3.87, 11.61, 8.2], [8.41, 12.71, 12.56], [10.67, 0.26, 9.84], [7.31, 6.9, 9.28], [11.79, 9.56, 5.44], [1.79, 5.95, 0.78], [11.38, 11.56, 4.13], [7.08, 3.43, 11.17], [0.06, 6.88, 7.72], [10.95, 4.85, 2.91], [14.14, 2.72, 9.02], [6.31, 11.3, 4.82], [0.94, 10.99, 11.12], [11.75, 6.47, 0.43], [0.11, 11.41, 7.32], [10.34, 1.98, 0.49], [9.82, 6.13, 6.88], [14.27, 2.71, 1.92], [6.16, 3.17, 7.11], [0.62, 7.1, 12.78], [9.45, 9.58, 1.25], [4.59, 2.72, 11.32], [12.06, 12.48, 12.58], [3.42, 10.24, 0.61], [4.26, 1.12, 5.07], [1.97, 0.19, 14.16]], "Te": [[12.94, 5.43, 12.81], [0.82, 5.0, 9.71], [9.64, 4.65, 0.46], [3.76, 5.47, 11.84], [9.69, 8.1, 8.94], [10.98, 14.39, 7.17], [13.68, 12.77, 9.55], [5.86, 0.03, 10.75], [1.9, 9.82, 8.86], [9.08, 7.48, 2.83], [11.91, 2.18, 2.9], [12.47, 5.78, 6.23], [3.1, 9.22, 12.63], [10.06, 12.04, 10.61], [11.83, 10.58, 1.79], [3.95, 10.14, 5.85], [8.2, 2.97, 8.73], [6.83, 13.74, 7.2], [0.67, 2.66, 13.95], [8.69, 4.24, 4.38], [6.11, 6.53, 0.58], [7.13, 10.34, 12.94], [5.47, 8.74, 9.56], [2.34, 13.6, 6.87], [12.58, 0.75, 12.27], [2.35, 0.13, 11.51], [4.26, 12.72, 14.17], [13.63, 8.84, 11.02], [4.59, 3.42, 3.51], [1.14, 0.98, 3.29], [3.84, 2.81, 8.34], [14.32, 13.04, 0.16], [13.39, 13.11, 4.57], [6.22, 5.8, 7.0], [14.26, 2.17, 6.48], [2.28, 6.22, 6.15], [0.47, 5.02, 2.98], [14.21, 8.88, 4.61], [10.24, 13.02, 0.02], [7.46, 9.2, 6.08], [8.92, 1.94, 12.37], [2.78, 7.88, 2.42], [8.09, 1.14, 1.91], [14.25, 8.58, 0.55], [9.05, 12.64, 4.18], [12.07, 10.23, 7.89], [10.27, 8.4, 13.45], [7.95, 5.84, 11.66], [5.25, 2.53, 14.18], [11.6, 3.21, 9.36], [5.75, 9.99, 2.53], [4.5, 13.62, 3.18]]}}, "density": {"method": "The volume that VASP's r²SCAN+rVV10 gave after the learned potential's quench.", "known_error": "It was about 4% under the measured density in 32 chalcogenide glasses and films.", "g_per_cm3": 5.54}, "thermal_conductivity": {"method": "Calculated by the harmonic theory of Allen and Feldman, in r²SCAN+rVV10 without spin, by our plane-wave PAW DFT code. That relaxed the cell's atoms again at its volume, to 0.003 eV/Å, and found its force constants by perturbation theory, at 300 eV and Γ. They were interpolated to 4×4×4 wavevectors. The long-ranged forces of the Born charges are left out in this cell, where the filled and empty levels at that k-point, which may be a defect's, lie within 0.5 eV, and the levels there are smeared by 0.05 eV. A mode's diffusivity sums its couplings to the others by the heat flux, and we gave that sum's delta function a Gaussian's standard deviation of 0.31 meV, which is four spacings of the lower half of the modes. The modes have Bose–Einstein statistics, and the structure is frozen at every temperature. Anharmonicity, the long free paths of sound waves, any electrons' heat and a film's interfaces are left out.", "known_error": "It usually reads low, and it failed its check on changes. For about 35 chalcogenide glasses and films at room temperature, it gave a median of about 0.75 of the measured value, and 0.6 to 1.15 for eight in ten. Most bulk selenides read about 0.7, as did Ge₂Sb₂Te₅, the best-measured film, while one laboratory's films and two Te-rich glasses mostly read high. It followed the changes among bulk Ge–Ga–Se glasses, but among like tellurides it did worse than assuming none. Other temperatures are unchecked, and many such glasses soften or crystallise below 600 K.", "at_300_k_w_per_m_k": 0.18, "along_x_y_and_z_at_300_k_w_per_m_k": [0.205, 0.162, 0.174], "by_temperature_w_per_m_k": {"100 K": 0.167, "150 K": 0.175, "200 K": 0.178, "250 K": 0.179, "300 K": 0.18, "400 K": 0.181, "500 K": 0.181, "600 K": 0.182}}, "notes_on_the_results": {"remarks": ["3 of the 6 melts showed Bragg peaks at first, and ended amorphous only when cooled again, faster."]}, "run_times": ["r²SCAN+rVV10 relaxation, perturbation theory and Allen–Feldman sums in our DFT code (100 atoms): 927 s on 16 vCPUs (AMD EPYC)."]}